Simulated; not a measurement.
{"formula": "Sr4SbPO", "space_group": "I4mm", "property": "Seebeck coefficient against doping and temperature", "of": {"carriers": "electrons"}, "method": {"name": "Boltzmann equation at a constant relaxation time, on HSE06's bands with spin–orbit coupling, as our own script fitted them to its levels and r²SCAN's", "program": "The DFT code and BoltzTraP2 26.3.1", "known_error": "In our only tests with gaps over 1 eV in r²SCAN, on three oxides and TiCoSb, whose gaps reach 2.2 eV, it fell short of all 14 measured coefficients, typically by a third. Our checks add no k-points between the lines that a note describes, so a value can occasionally be off by several times what they show, above all where many bands cross near an edge, as in a supercell."}, "notes": ["Each mass is that of one parabolic band with as many electrons and the same conductivity or Seebeck coefficient.", "The values without an axis are for grains of all orientations side by side.", "While one sign of carrier conducts, the coefficient depends on how the relaxation time changes with energy, and not on its length. The second set of values has scattering in proportion to the density of states, which in doped crystals missed measurements by more, nearly always falling short, and sometimes had the wrong sign.", "Doping only moves the Fermi level in the static crystal's bands, which is crude at 10²¹ per cm³. Phonon drag and polarons are left out, and whether the crystal can be so doped or so heated isn't calculated.", "The remaining notes are on the crystal's structure and ground state.", "The gap in r²SCAN+rVV10 is typically 20 to 30% too narrow, by our tests.", "With spin–orbit coupling a gap in r²SCAN+rVV10 is usually too narrow, so it needn't be nearer the real one than the gap without."], "caution": "Some of these results are doubtful; see the notes after them.", "structure": {"cell": {"a": 4.847, "c": 16.954}, "sites": [["Sr", "2a", 0, 0, 0], ["Sr", "2a", 0, 0, 0.3536], ["Sr", "4b", 0, 0.5, 0.1599], ["Sb", "2a", 0, 0, 0.8045], ["P", "2a", 0, 0, 0.5336], ["O", "2a", 0, 0, 0.1452]], "relaxed_in": "r²SCAN+rVV10", "starting_structure": "a calculated one from the Open Quantum Materials Database"}, "values": {"net_doping_per_cm3": [1e+18, 1e+19, 1e+20, 1e+21], "seebeck_coefficient_microvolt_per_K": {"300 K": [-351, -167, -51, null], "600 K": [-445, -253, -98, null], "900 K": [-506, -311, -141, null]}, "seebeck_coefficient_with_scattering_by_density_of_states_microvolt_per_K": {"300 K": [-301, -122, -19, null], "600 K": [-387, -195, -44, null], "900 K": [-438, -244, -73, null]}, "seebeck_coefficient_by_axis_microvolt_per_K": {"a": {"300 K": [-351, -167, -51, null], "600 K": [-445, -253, -100, null], "900 K": [-507, -312, -144, null]}, "c": {"300 K": [-353, -170, -50, null], "600 K": [-446, -252, -85, null], "900 K": [-495, -298, -116, null]}}, "conductivity_over_relaxation_time_1e18_per_ohm_m_s": {"300 K": [0.096, 0.93, 7.4, null], "600 K": [0.085, 0.84, 7.0, null], "900 K": [0.076, 0.74, 6.4, null]}, "conductivity_over_relaxation_time_by_axis_1e18_per_ohm_m_s": {"a": {"300 K": [0.13, 1.2, 9.8, null], "600 K": [0.11, 1.1, 9.3, null], "900 K": [0.1, 0.99, 8.7, null]}, "c": {"300 K": [0.031, 0.3, 2.6, null], "600 K": [0.029, 0.28, 2.3, null], "900 K": [0.025, 0.24, 2.0, null]}}, "undoped_seebeck_coefficient_microvolt_per_K": {"900 K": -330}, "undoped_seebeck_coefficient_with_scattering_by_density_of_states_microvolt_per_K": {"900 K": -785}, "undoped_seebeck_coefficient_by_axis_microvolt_per_K": {"a": {"900 K": -282}, "c": {"900 K": -896}}, "undoped_conductivity_over_relaxation_time_1e18_per_ohm_m_s": {"900 K": 0.00019}, "undoped_conductivity_over_relaxation_time_by_axis_1e18_per_ohm_m_s": {"a": {"900 K": 0.00026}, "c": {"900 K": 4.4e-05}}, "undoped_carriers_of_each_sign_per_cm3": {"900 K": 1700000000000000.0}, "fermi_level_above_the_conduction_band_bottom_eV": {"300 K": [-0.04, 0.04, 0.2, null], "600 K": [-0.14, -0.01, 0.19, null], "900 K": [-0.26, -0.08, 0.16, null]}, "conductivity_mass_in_electron_masses": {"300 K": [0.29, 0.3, 0.38, null], "600 K": [0.33, 0.34, 0.4, null], "900 K": [0.37, 0.38, 0.44, null]}, "seebeck_mass_in_electron_masses": {"300 K": [0.33, 0.33, 0.37, null], "600 K": [0.34, 0.35, 0.38, null], "900 K": [0.37, 0.37, 0.4, null]}, "highest_power_factor_over_relaxation_time_1e10_W_per_m_K2_s": {"300 K": 2.6, "600 K": 7.1, "900 K": 13}, "doping_at_that_power_factor_per_cm3": {"300 K": 2e+19, "600 K": 5e+19, "900 K": 7e+20}, "seebeck_coefficient_at_that_power_factor_microvolt_per_K": {"300 K": -133, "600 K": -136, "900 K": -69}, "with_a_coefficient_of_at_least_100_microvolt_per_K": {"highest_power_factor_over_relaxation_time_1e10_W_per_m_K2_s": {"900 K": 13}, "doping_at_that_power_factor_per_cm3": {"900 K": 1e+20}, "seebeck_coefficient_at_that_power_factor_microvolt_per_K": {"900 K": -134}}, "gap_of_these_bands_eV": 1.65}, "ground_state": {"method": "r²SCAN+rVV10", "program": "dft", "energy_above_hull_meV_per_atom": 2, "magnetic_order": "none"}, "notes_on_the_results": {"notes": ["The bands are r²SCAN's, corrected by a fit to HSE06's own levels at 50 k-points. Near the edges the fit misses a point that is left out of it by about 4 meV, on average.", "The bands have a gap of 1.65 eV, against a gap of 1.40 eV in r²SCAN with spin–orbit coupling.", "Within 0.3 eV of their bottom, the conduction bands have minima at the zone-boundary point k = (0, 0, 1) (one valley). Here k is in the reciprocal axes of the conventional cell. Valleys with a barrier of under 15 meV between them count as one. Where two bands cross, the interpolation can make the crossing look like a valley.", "The sums count the calculated bands' states within 1.2 eV of the band edges, with BoltzTraP2's limit on the Fermi function's argument (fd._FD_XMAX) set to 60. For the second set, our script finds the mean squared velocity at each energy in bins of 0.005 meV, on up to eight randomly shifted k-meshes.", "BoltzTraP2 interpolated the bands from 178 k-points that symmetry leaves distinct, and misses further points near the edges by about 1 meV. The crystal's lattice planes lie up to 8.5 Å apart, so each k-point near a band edge was put on a line of 12 across the zone, at right angles to those planes. As a check, the sums were repeated with lines of half as many, and with a Fourier series that is smoother from one line to the next, each time with other random shifts. That changes the given tables of Seebeck coefficients and conductivities by 2% or less, with a coefficient's size taken as at least 86 μV/K and at most 500.", "The undoped values hang on the gap, and the coefficient above all on the assumption that electrons and holes have the same relaxation time. At 900 K they hold only for a perfect crystal, since a real one's defects can outnumber so few carriers. At 300 and 600 K so few carriers cross the gap that they aren't given.", "A null Seebeck coefficient at one doping is where the Fermi level would lie over 0.5 eV beyond the gap, which wasn't calculated.", "The highest power factor is sought among the dopings of 10¹⁷ to 10²¹ per cm³ that give the coefficient the carriers' own sign, and leave the Fermi level within 0.5 eV of the gap. At 900 K it is still rising at one of those limits. At 900 K its coefficient is under 100 μV/K in size, so the carriers' own conduction of heat would leave a poor thermoelectric."]}, "run_times": {"this_property": ["r²SCAN single point, 2 runs (7 atoms): 10 s (75 k-points) and 12 s (243 k-points) on 4 vCPUs (AMD EPYC).", "r²SCAN single point with band energies, 2 runs (7 atoms, 75 k-points): 9 s (bands at 6 k-points) and 13 s (bands at 39 k-points) on 4 vCPUs (AMD EPYC).", "r²SCAN+SOC single point with band energies, 3 runs (7 atoms, 75 k-points): from 12 s (bands at 40 k-points) to 31 s (bands at 55 k-points) on 16 vCPUs, summing to 72 s.", "r²SCAN+SOC single point with band energies (7 atoms, 75 k-points, bands at 8 k-points): 32 s on 4 vCPUs (Intel Xeon).", "Gaussian-process model of a hybrid's correction to the bands, 3 runs: 1 to 2 s each on 4 vCPUs (AMD EPYC), summing to 4 s.", "HSE06+SOC single point with band energies, 2 runs (7 atoms, 32 k-points, light settings): 80 s (bands at 19 k-points) and 91 s (bands at 23 k-points) on 16 vCPUs (AMD EPYC).", "r²SCAN+SOC single point with band energies (7 atoms, 75 k-points, bands at 88 k-points): 91 s on 16 vCPUs (Intel Xeon).", "BoltzTraP2, band interpolation and Boltzmann transport, 3 runs (7 atoms, 20 bands): from 50 s to 61 s (both of those: 178 irreducible k-points) on 4 vCPUs (Intel Xeon), summing to 2.7 min.", "BoltzTraP2, band interpolation and search for valleys (7 atoms, 20 bands, 96 irreducible k-points): 5 s on 4 vCPUs (Intel Xeon).", "Together these used 1.8 vCPU-hours."]}}